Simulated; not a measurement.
{"formula": "Ta8B11", "space_group": "Imm2", "property": "relaxed structure and formation energy", "method": {"name": "r²SCAN", "program": "dft", "known_error": "On alloys and other crystals with few anions or none in our tests, it missed measured formation enthalpies by 0.05 eV per atom and volumes by 1.5% on average. Its competing phases and elements may have used one too. Put on one zero, their energies agreed within 0.13 meV per atom in nine of ten, but about one magnetic run in fifty ended in another state."}, "notes": ["A learned potential took the relaxation's first steps, and DFT finished it. No distortion of lower symmetry was looked for, except any that an order of spins or orbitals brings, so the crystal may be unstable against one.", "The values with spin–orbit coupling rest on a further run, with no atom moved. All the others leave it out.", "The hull is built from a list of measured and predicted phases of these elements, in the same method. Most of those were relaxed by a learned potential and then loosely by DFT, which in a few left the potential's cell as it was.", "In our tests the cohesive energies of 22 transition metals missed by 0.4 eV per atom on average, and a compound carries its elements' errors in proportion.", "The states at the Fermi level are averaged over about 0.1 eV.", "A label such as Ta1 counts that element's sites, in the structure's order.", "The formation energy is relative to bcc Ta and α-rhombohedral B.", "Our list of phases has no other structure of this formula, so none was compared."], "structure": {"cell": {"a": 3.257, "b": 6.245, "c": 19.359}, "sites": [["Ta", "2a", 0, 0, 0], ["Ta", "2a", 0, 0, 0.2704], ["Ta", "2b", 0, 0.5, 0.0003], ["Ta", "2b", 0, 0.5, 0.2729], ["Ta", "4d", 0, 0.2456, 0.1355], ["Ta", "4d", 0, 0.2489, 0.4064], ["B", "2a", 0, 0, 0.5898], ["B", "2a", 0, 0, 0.6816], ["B", "2a", 0, 0, 0.8692], ["B", "2b", 0, 0.5, 0.5884], ["B", "2b", 0, 0.5, 0.8666], ["B", "4d", 0, 0.25, 0.7264], ["B", "4d", 0, 0.2497, 0.8178], ["B", "4d", 0, 0.2521, 0.5392]], "relaxed_in": "r²SCAN", "before_relaxation": {"source": "a calculated one from the Open Quantum Materials Database", "space_group": "Imm2", "cell": {"a": 3.272, "b": 6.261, "c": 19.436}, "sites": [["Ta", "2a", 0, 0, 0], ["Ta", "2a", 0, 0, 0.2702], ["Ta", "2b", 0, 0.5, 0.0004], ["Ta", "2b", 0, 0.5, 0.2728], ["Ta", "4d", 0, 0.2454, 0.1355], ["Ta", "4d", 0, 0.2489, 0.4063], ["B", "2a", 0, 0, 0.5899], ["B", "2a", 0, 0, 0.6816], ["B", "2a", 0, 0, 0.8689], ["B", "2b", 0, 0.5, 0.5884], ["B", "2b", 0, 0.5, 0.8664], ["B", "4d", 0, 0.2498, 0.7264], ["B", "4d", 0, 0.2498, 0.8178], ["B", "4d", 0, 0.252, 0.5394]]}}, "values": {"formation_energy_eV_per_atom": -0.802, "energy_above_hull_meV_per_atom": 18, "cohesive_energy_eV_per_atom": 7.74, "band_gap_eV": 0.0, "states_at_fermi_level_per_eV_per_atom": 0.23, "unenhanced_sommerfeld_coefficient_mJ_per_K2_per_mol_of_atoms": 0.54, "density_g_per_cm3": 13.21, "volume_Å3_per_atom": 10.36, "magnetic_order": "none", "formation_energy_with_spin_orbit_eV_per_atom": -0.802, "band_gap_with_spin_orbit_eV": 0.0, "states_at_fermi_level_with_spin_orbit_per_eV_per_atom": 0.22, "dimensions_of_bonding": 3, "is_polar": true, "nearest_neighbours_Å": {"B–B": 1.77, "Ta–B": 2.36}, "neighbours": {"Ta1, Ta3 and Ta6": "7 B at 2.36 to 2.59 Å and 10 Ta at 2.89 to 3.26 Å", "Ta2 and Ta5": "10 B at 2.40 to 2.48 Å and 8 Ta at 3.03 to 3.26 Å", "Ta4": "12 B at 2.40 to 2.48 Å and 8 Ta at 3.02 to 3.26 Å", "B1 and B7": "3 B at 1.77 to 1.85 Å and 6 Ta at 2.37 to 2.44 Å", "B2": "3 B (1 at 1.78 and 2 at 1.79 Å) and 6 Ta (2 at 2.40 and 4 at 2.44 Å)", "B3, B5 and B8": "2 B at 1.82 to 1.85 Å (115 to 118° apart) and 7 Ta at 2.37 to 2.59 Å", "B4 and B6": "2 B at 1.77 to 1.82 Å (117 to 119° apart) and 6 Ta at 2.36 to 2.43 Å"}, "lowest_mixture_of_other_formulas": [{"formula": "Ta3B4", "space_group": "Immm", "share_of_atoms": 0.944, "formation_energy_eV_per_atom": -0.827, "structure_is_from": "the Materials Project"}, {"formula": "Ta5B12", "space_group": "R-3m", "share_of_atoms": 0.056, "formation_energy_eV_per_atom": -0.711, "structure_is_from": "our own calculations"}], "energy_above_that_mixture_meV_per_atom": 18}, "notes_on_the_results": {"notes": ["The relaxed crystal is itself among the listed phases, one from OQMD.", "No lower state came from starting with parallel spins."]}, "run_times": {"relaxation_and_ground_state": ["The learned potential PET-MAD, first guess at the structure, which DFT may not use (19 atoms): 12 s on 4 vCPUs (AMD EPYC).", "r²SCAN single point, 2 runs (19 atoms, spin-polarised): 12 s (48 k-points) and 40 s (240 k-points, light settings) on 16 vCPUs (Intel Xeon).", "r²SCAN single point, 3 runs (19 atoms): from 68 s (240 k-points, light settings) to 2.8 min (480 k-points) on 4 vCPUs (Intel Xeon), summing to 6.4 min.", "r²SCAN relaxation, 2 runs (19 atoms): 32 s (240 k-points, 5 steps) and 54 s (480 k-points, 4 steps) on 16 vCPUs (Intel Xeon).", "r²SCAN single point with band energies (19 atoms, 288 k-points, bands at 229 k-points): 44 s on 16 vCPUs (Intel Xeon).", "r²SCAN single point with density of states (19 atoms, 135 k-points, 1,080-point k-mesh for the density of states): 93 s on 16 vCPUs (Intel Xeon).", "r²SCAN+SOC single point with density of states (19 atoms, 135 k-points, 1,080-point k-mesh for the density of states): 2.0 min on 16 vCPUs (Intel Xeon).", "Together these used 2.2 vCPU-hours."]}}